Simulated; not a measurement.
{"material": "amorphous SiO₂/largely crystalline HfO₂ with an oxide layer of 75% Pb and 25% Sm", "family": "dipole layers between amorphous silica and largely crystalline hafnia", "design": {"dopant": "Pb", "codopant": "Sm", "share": 25}, "added_cations_1e14_per_cm2": {"Pb": 5.44, "Sm": 1.81}, "method": "Learned potentials made this structure. NEP89 quenched the two films, and PET-MAD relaxed them, and then, with every mass set to 25 u, melted the middle of the stack at 5000 K, held it at 3200 K for 4.5 ps, cooled it to 1400 K in 9 ps and then to 100 K, and relaxed it. r²SCAN in our DFT code at 500 eV (PAW, Γ point, dipole correction) then relaxed it for up to 12 steps, towards 0.12 eV/Å. Atoms tagged 0 stayed where the potentials put them, and those tagged 2 moved as one body. The undoped stacks' and crystalline oxides' values were calculated beforehand in our DFT code, with the same PAW files. A threshold shift is the vacuum step of a blank, which is the same stack with a layer of HfO₂, less this stack's. The learned potential is poor for open 4f shells, so it melted Y in place of Sm, and only the DFT relaxation tells the two apart. There Sm is trivalent, with its 4f electrons held in the core, so their levels are left out of the gap.", "check_against_measurements": "This method missed its check: for six elements, differences between mean shifts were 0.32 V off, where 0.25 was allowed and predicting no change gives 0.44. That supports a large change's direction, and not its size. The other quantities are unchecked. No measured shift was compared for Pb. No measured shift was compared for Sm.", "limits": "There is no silicon channel, gate metal or fixed charge, and the layer was put at the interface by hand. The potentials have no explicit long-range electrostatics. PET-MAD's energies favour large dipoles more than r²SCAN's do, so it probably exaggerates differences between layers. The slab's free faces can set its gap. The melt's height is fixed by an assumed volume for each oxide, which the added thickness mostly repeats.", "note": "This is one small glass. Its step scatters from glass to glass by 0.6 to 1.2 V, depending on the layer, so only the mean of many is a prediction. A state's shares are as our DFT code divides it among the atoms, and another division would give other shares.", "caution": "Some of these results are doubtful; see the notes after them.", "zero_of_the_shifts": "The blank only adds HfO₂ to HfO₂, which should shift nothing, yet its vacuum step lies 0.26 ± 0.05 V from that of the stack with no layer, for an unknown cause. So the zero of these shifts is unsure by about that much, and those from the blank were mostly more negative than the measured ones.", "threshold_shift_of_all_cells_V": {"mean": -0.701, "standard_error": 0.072, "cells": 126, "mean_from_the_stack_with_no_layer": -0.436}, "r2SCAN": {"vacuum_step_hafnia_less_silica_eV": -1.174, "slab_gap_eV": 3.268, "highest_filled_state_shares": {"O": 0.71, "Si": 0.02, "Hf": 0.02, "Pb": 0.25, "Sm": 0.0}, "lowest_empty_state_shares": {"O": 0.38, "Si": 0.01, "Hf": 0.02, "Pb": 0.57, "Sm": 0.01}, "threshold_shift_V": 0.208, "largest_force_left_eV_per_angstrom": 0.062, "dopants": {"Pb": {"effective_coordination_number": 3.5, "oxygen_bond_angstrom": 2.348, "share_of_its_oxygens_on_Si": 0.47, "share_of_its_oxygens_on_Hf": 0.47}, "Sm": {"effective_coordination_number": 4.69, "oxygen_bond_angstrom": 2.28, "share_of_its_oxygens_on_Si": 0.62, "share_of_its_oxygens_on_Hf": 0.25}}, "Si_O_Si_bridges": 42, "oxygens_on_one_Si": 12, "O_O_bonds": 0}, "HSE06_on_that_structure": {"vacuum_step_hafnia_less_silica_eV": -1.279, "slab_gap_eV": 3.986}, "structure_from_the_learned_potentials": {"cell_angstrom": [10.5, 10.5, 30.0], "elements": "O Si Si Si O O O Si O O O O O O O Si O O Si Si O O Si O O Si O O Si O Si O Si O Si O O O Si O O O O O Si Si O O O Si O O O O Si O O Si O O O O O Si O Si O Si Si Si O O O O Hf O O O Hf Hf O Hf O Hf Hf O O Hf O O O O Hf O O O O Hf Hf O O O Hf O O Hf O O O O Hf O Hf Hf O O Hf Hf Hf O O O O O O O O O Hf O O Hf Hf Hf Hf O O O O Hf O O O O Pb O O O Pb O Pb Pb O O Pb O Pb O Sm O Sm", "tags": "00010101100101010011101101110001011110000001000010010101011110101100010112121211111222221212111212222222112122211212121121221211112122121122211111111111111111111", "positions_angstrom": [[7.743, 0.365, 5.793], [9.655, 6.299, 8.412], [7.18, 1.645, 6.668], [9.217, 6.926, 11.523], [1.966, 5.513, 5.995], [2.44, 3.356, 9.9], [10.245, 7.582, 7.627], [2.491, 9.608, 10.533], [2.646, 5.111, 14.111], [6.762, 8.245, 5.599], [7.498, 1.3, 8.246], [2.194, 7.77, 13.75], [8.402, 5.485, 7.762], [7.009, 10.341, 12.754], [0.429, 5.288, 8.334], [0.925, 8.254, 12.872], [3.124, 0.401, 7.02], [3.268, 7.054, 7.758], [9.783, 9.282, 17.507], [3.285, 6.537, 13.785], [8.636, 8.43, 11.784], [9.973, 4.476, 6.042], [4.596, 7.448, 11.266], [5.853, 8.043, 12.109], [5.882, 6.712, 7.586], [8.528, 4.507, 13.355], [0.169, 6.954, 12.251], [7.342, 10.1, 10.288], [1.796, 0.036, 7.89], [5.55, 1.588, 6.469], [4.544, 6.226, 8.344], [2.628, 0.762, 10.812], [3.195, 3.532, 8.436], [9.294, 6.686, 9.926], [9.876, 1.965, 12.389], [0.041, 1.834, 13.863], [8.479, 9.348, 18.562], [1.057, 1.199, 8.784], [6.973, 10.341, 8.795], [4.412, 6.795, 5.46], [4.245, 4.676, 7.962], [9.366, 8.758, 5.608], [4.045, 2.17, 8.545], [3.786, 6.455, 12.22], [7.913, 9.271, 6.188], [8.308, 4.665, 6.364], [7.144, 5.593, 5.561], [2.264, 9.379, 8.935], [1.339, 9.133, 11.541], [2.872, 6.86, 6.18], [5.365, 10.351, 8.437], [4.822, 6.576, 9.902], [7.734, 9.245, 7.837], [3.836, 8.83, 10.87], [6.051, 6.814, 5.974], [0.515, 2.339, 11.259], [7.751, 3.126, 6.338], [8.144, 9.965, 11.678], [8.746, 7.326, 20.095], [0.088, 9.158, 13.892], [7.158, 4.463, 14.201], [1.903, 3.441, 7.424], [8.387, 5.754, 12.251], [0.908, 4.65, 6.901], [4.442, 6.963, 14.818], [5.962, 9.2, 13.287], [0.64, 10.018, 6.919], [0.274, 8.526, 6.427], [4.538, 0.976, 7.587], [1.618, 1.951, 10.162], [1.712, 7.989, 5.79], [9.302, 0.556, 11.815], [6.176, 5.691, 19.04], [2.113, 5.734, 22.719], [9.83, 2.207, 20.337], [10.086, 2.239, 22.512], [6.839, 7.232, 16.952], [2.114, 9.235, 22.722], [4.497, 2.237, 20.464], [4.64, 5.697, 20.417], [9.828, 4.703, 14.308], [10.0, 5.711, 20.438], [0.675, 0.39, 20.786], [3.58, 9.234, 24.119], [6.244, 0.491, 23.018], [7.359, 2.242, 22.72], [4.832, 5.74, 22.535], [6.244, 7.488, 23.018], [0.694, 2.219, 18.918], [4.875, 0.488, 24.492], [2.019, 3.716, 16.89], [7.69, 3.991, 24.536], [9.762, 9.285, 20.443], [5.933, 3.958, 20.915], [0.72, 3.972, 20.84], [7.357, 9.24, 22.723], [0.474, 9.272, 18.718], [3.58, 2.233, 24.12], [8.836, 2.239, 24.1], [10.129, 7.489, 24.467], [7.688, 0.492, 24.535], [10.085, 5.738, 22.512], [3.579, 5.734, 24.117], [4.831, 9.239, 22.536], [0.724, 7.546, 20.855], [2.001, 0.507, 18.996], [2.432, 7.483, 24.536], [8.425, 2.119, 18.801], [2.432, 3.984, 24.535], [4.875, 7.485, 24.493], [1.0, 0.484, 23.0], [3.384, 0.474, 20.578], [2.088, 7.392, 19.291], [1.0, 3.984, 22.998], [2.617, 1.825, 14.442], [2.431, 0.483, 24.54], [7.124, 3.808, 19.078], [8.836, 5.738, 24.1], [1.984, 3.985, 18.913], [3.278, 5.844, 18.774], [10.13, 3.986, 24.468], [8.638, 0.419, 20.589], [10.127, 0.488, 24.468], [4.875, 3.987, 24.494], [5.97, 7.522, 20.833], [4.832, 2.241, 22.537], [3.059, 9.112, 18.909], [6.798, 0.618, 17.052], [4.525, 9.237, 20.453], [0.726, 5.75, 18.873], [2.114, 2.232, 22.722], [7.052, 7.555, 18.93], [0.999, 7.485, 22.998], [8.836, 9.238, 24.1], [7.076, 0.522, 19.009], [7.359, 5.739, 22.721], [7.401, 4.043, 17.169], [8.741, 4.164, 20.255], [7.69, 7.488, 24.534], [6.244, 3.99, 23.018], [10.085, 9.238, 22.512], [4.579, 9.983, 13.652], [3.422, 4.017, 20.499], [3.202, 2.21, 18.812], [4.172, 1.527, 12.89], [6.672, 8.649, 14.622], [5.906, 0.462, 20.852], [9.856, 7.877, 16.797], [8.59, 7.311, 15.08], [9.927, 0.084, 16.593], [5.816, 5.145, 15.881], [5.091, 8.741, 16.188], [2.266, 0.472, 16.962], [3.434, 7.423, 20.771], [8.216, 2.05, 16.21], [8.746, 3.127, 12.454], [3.761, 2.101, 16.532], [5.834, 2.244, 18.97], [1.027, 0.23, 15.07], [5.877, 9.216, 18.912], [1.236, 3.768, 14.801]]}, "structure_after_r2SCAN": {"cell_angstrom": [10.5, 10.5, 30.0], "elements": "O Si Si Si O O O Si O O O O O O O Si O O Si Si O O Si O O Si O O Si O Si O Si O Si O O O Si O O O O O Si Si O O O Si O O O O Si O O Si O O O O O Si O Si O Si Si Si O O O O Hf O O O Hf Hf O Hf O Hf Hf O O Hf O O O O Hf O O O O Hf Hf O O O Hf O O Hf O O O O Hf O Hf Hf O O Hf Hf Hf O O O O O O O O O Hf O O Hf Hf Hf Hf O O O O Hf O O O O Pb O O O Pb O Pb Pb O O Pb O Pb O Sm O Sm", "tags": "00010101100101010011101101110001011110000001000010010101011110101100010112121211111222221212111212222222112122211212121121221211112122121122211111111111111111111", "positions_angstrom": [[7.743, 0.365, 5.793], [9.655, 6.299, 8.412], [7.18, 1.645, 6.668], [9.157, 6.788, 11.486], [1.966, 5.513, 5.995], [2.429, 3.324, 9.903], [10.245, 7.582, 7.627], [2.484, 9.55, 10.537], [2.59, 4.877, 13.96], [6.762, 8.245, 5.599], [7.498, 1.3, 8.246], [2.109, 7.55, 13.748], [8.402, 5.485, 7.762], [7.051, 10.197, 12.803], [0.429, 5.288, 8.334], [0.883, 8.029, 12.8], [3.124, 0.401, 7.02], [3.268, 7.054, 7.758], [9.493, 8.669, 17.401], [3.216, 6.325, 13.687], [8.569, 8.28, 11.766], [9.973, 4.476, 6.042], [4.571, 7.416, 11.258], [5.825, 7.938, 12.147], [5.882, 6.712, 7.586], [8.363, 4.308, 13.197], [0.138, 6.745, 12.145], [7.266, 10.015, 10.293], [1.796, 0.036, 7.89], [5.55, 1.588, 6.469], [4.544, 6.226, 8.344], [2.559, 0.704, 10.844], [3.195, 3.532, 8.436], [9.241, 6.67, 9.89], [9.77, 1.829, 12.281], [-0.162, 1.67, 13.785], [8.174, 8.647, 18.441], [1.057, 1.199, 8.784], [6.973, 10.341, 8.795], [4.412, 6.795, 5.46], [4.245, 4.676, 7.962], [9.366, 8.758, 5.608], [4.045, 2.17, 8.545], [3.69, 6.396, 12.117], [7.913, 9.271, 6.188], [8.308, 4.665, 6.364], [7.144, 5.593, 5.561], [2.264, 9.379, 8.935], [1.366, 8.949, 11.518], [2.872, 6.86, 6.18], [5.365, 10.351, 8.437], [4.838, 6.575, 9.889], [7.734, 9.245, 7.837], [3.872, 8.836, 10.865], [6.051, 6.814, 5.974], [0.471, 2.295, 11.253], [7.751, 3.126, 6.338], [8.113, 9.819, 11.651], [8.398, 6.611, 19.968], [-0.056, 8.886, 13.757], [6.972, 4.304, 14.001], [1.903, 3.441, 7.424], [8.301, 5.585, 12.118], [0.908, 4.65, 6.901], [4.401, 6.662, 14.712], [5.954, 9.091, 13.323], [0.64, 10.018, 6.919], [0.274, 8.526, 6.427], [4.538, 0.976, 7.587], [1.6, 1.925, 10.169], [1.712, 7.989, 5.79], [9.295, 0.402, 11.668], [5.835, 4.987, 18.891], [1.723, 5.006, 22.616], [9.481, 1.503, 20.215], [9.696, 1.511, 22.409], [6.607, 6.606, 16.819], [1.724, 8.506, 22.619], [4.155, 1.543, 20.372], [4.305, 4.993, 20.307], [9.63, 4.507, 14.185], [9.635, 5.006, 20.334], [0.323, -0.315, 20.693], [3.189, 8.505, 24.016], [5.854, -0.238, 22.914], [6.969, 1.513, 22.617], [4.441, 5.011, 22.432], [5.854, 6.76, 22.914], [0.358, 1.512, 18.814], [4.484, -0.241, 24.389], [1.774, 3.122, 16.851], [7.3, 3.262, 24.433], [9.436, 8.586, 20.334], [5.583, 3.246, 20.79], [0.345, 3.252, 20.742], [6.966, 8.512, 22.619], [0.161, 8.626, 18.621], [3.189, 1.505, 24.016], [8.446, 1.51, 23.997], [9.738, 6.761, 24.364], [7.298, -0.237, 24.432], [9.695, 5.01, 22.409], [3.188, 5.005, 24.014], [4.441, 8.511, 22.433], [0.364, 6.839, 20.751], [1.694, -0.18, 18.891], [2.041, 6.755, 24.432], [8.073, 1.399, 18.686], [2.041, 3.255, 24.432], [4.485, 6.757, 24.389], [0.61, -0.244, 22.897], [3.046, -0.239, 20.467], [1.752, 6.686, 19.199], [0.609, 3.255, 22.894], [2.464, 1.532, 14.368], [2.041, -0.245, 24.437], [6.766, 3.091, 18.908], [8.446, 5.009, 23.996], [1.65, 3.3, 18.877], [2.945, 5.135, 18.696], [9.74, 3.257, 24.365], [8.286, -0.3, 20.495], [9.737, -0.24, 24.365], [4.485, 3.259, 24.39], [5.608, 6.789, 20.727], [4.442, 1.512, 22.433], [2.731, 8.395, 18.801], [6.424, -0.128, 16.985], [4.173, 8.514, 20.346], [0.378, 5.049, 18.788], [1.724, 1.504, 22.618], [6.723, 6.839, 18.811], [0.609, 6.756, 22.894], [8.445, 8.51, 23.997], [6.742, -0.192, 18.956], [6.968, 5.011, 22.617], [6.986, 3.274, 16.991], [8.393, 3.47, 20.069], [7.299, 6.76, 24.431], [5.854, 3.261, 22.915], [9.694, 8.51, 22.409], [4.576, 9.877, 13.673], [3.065, 3.328, 20.454], [2.861, 1.552, 18.762], [4.076, 1.388, 12.891], [6.596, 8.509, 14.674], [5.553, -0.262, 20.758], [9.657, 7.312, 16.615], [8.288, 6.876, 14.942], [9.608, -0.459, 16.581], [5.555, 4.714, 15.7], [4.919, 8.455, 16.154], [2.085, -0.132, 16.888], [3.073, 6.71, 20.684], [7.791, 1.286, 16.048], [8.592, 2.943, 12.283], [3.55, 1.571, 16.498], [5.491, 1.513, 18.873], [0.763, -0.049, 15.024], [5.554, 8.494, 18.824], [1.086, 3.542, 14.718]]}, "notes_on_the_results": {"known_limit": "Where our DFT code holds a lanthanide's 4f shell in the core, it uses pslibrary's PAW files with an added f projector. That projector was set by agreement with VASP, so a repeat in VASP isn't wholly independent. "}, "run_times": ["melt and quench of 2 cells with the learned potential PET-MAD, 64 runs (161 atoms): 2,015 to 6,331 s each on 4 vCPUs (AMD EPYC, Intel Xeon).", "r²SCAN relaxation in our DFT code, 127 runs (161 atoms): 126 to 974 s each on 16 vCPUs (AMD EPYC, Intel Xeon).", "HSE06 single point in our DFT code, 4 runs (161 atoms): 677 to 1,255 s each on 16 vCPUs (AMD EPYC, Intel Xeon)."]}